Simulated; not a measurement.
{"formula": "NH4Cl", "space_group": "P-43m", "property": "the elastic constants, and the bulk, shear and Young's moduli", "method": {"name": "small strains, starting from the crystal as relaxed in LAK", "program": "VASP 6.6.1", "run_in": "LAK", "as_run": ["VASP strained the relaxed crystal, in LAK."], "in_general": "The cell is strained slightly along each independent direction, its atoms are relaxed, and the elastic constants are read from the stresses, in the ground state's own method and magnetic order. The moduli are Hill's means for a dense polycrystal at 0 K. They say how a perfect crystal gives at first, and nothing of when it yields or breaks. Our DFT code, VASP or ABINIT gives the forces and stresses, and our own scripts fit the constants to them. Outside our DFT code they also relax the atoms, and they correct VASP's stress for its cutoff.", "caveats": ["The moduli of chains, molecules or separate atoms can depend strongly on how dispersion forces are treated. In our tests on seven such crystals, rVV10 multiplied r²SCAN's bulk modulus by 1.0 to 2.1, most in a noble gas and least in those with hydrogen bonds.", "At room temperature it is cubic, with its NH₄ ions in two orientations at random. This is the cubic form that it takes when cold, in which they all have the same."]}, "notes": ["VASP strained the relaxed crystal, in LAK.", "The moduli of chains, molecules or separate atoms can depend strongly on how dispersion forces are treated. In our tests on seven such crystals, rVV10 multiplied r²SCAN's bulk modulus by 1.0 to 2.1, most in a noble gas and least in those with hydrogen bonds."], "values": {"bulk_modulus_in_GPa": 30, "shear_modulus_in_GPa": 15, "Young's_modulus_in_GPa": 38}, "structure": {"cell": {"a": 3.827}, "sites": [["N", "1a", 0, 0, 0], ["H", "4e", 0.1558, 0.1558, 0.1558], ["Cl", "1b", 0.5, 0.5, 0.5]], "relaxed_in": "LAK", "starting_structure": "a calculated one from the Materials Project"}, "notes_on_the_results": {"notes": ["Elastic constants in GPa (atoms relaxed under strains of about 1%): C₁₁ = 51.1, C₁₂ = 19.7, C₄₄ = 14.2.", "A polycrystal, by Hill's mean: bulk modulus 30.2 GPa, shear modulus 14.8 GPa, Young's modulus 38.2 GPa, Poisson's ratio 0.29."]}, "run_times": {"this_calculation": ["The learned potential PET-OMat, finite-difference Hessian to precondition DFT's relaxation, 2 runs (6 atoms): 6 to 7 s each on 4 vCPUs (Intel Xeon).", "VASP, LAK relaxation in a fixed cell for the elastic constants, 2 runs (6 atoms, 500 k-points, 3 steps): 72 to 80 s each on 4 vCPUs (AMD EPYC).", "Together these used 11 vCPU-minutes."]}}